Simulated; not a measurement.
{"formula": "MgRh2O4", "space_group": "Pnma", "property": "band gap", "method": {"name": "HSE06, without phonons or spin–orbit coupling, but for the values that name the coupling", "program": "dft", "known_error": "In our tests on 13 compounds of Ru, Rh or Os without moments, to which it gave under 2.3 eV, HSE06's gap was always wider than the measured one, by 0.35 eV on average."}, "notes": ["If this gap lies between the filled and the empty d levels of Rh, excitations within that shell can absorb light far below it.", "Coordinates of k are in the reciprocal axes of the conventional cell."], "structure": {"cell": {"a": 9.072, "b": 2.975, "c": 10.435}, "sites": [["Mg", "4c", 0.236, 0.25, 0.156], ["Rh", "4c", 0.0439, 0.25, 0.3782], ["Rh", "4c", 0.103, 0.25, 0.9017], ["O", "4c", 0.1027, 0.25, 0.5695], ["O", "4c", 0.3143, 0.25, 0.8213], ["O", "4c", 0.3856, 0.25, 0.5479], ["O", "4c", 0.4204, 0.25, 0.2797]], "relaxed_in": "r²SCAN", "starting_structure": "a guess, made by putting other elements into another crystal's structure, and relaxing or resizing it with learned potentials"}, "values": {"band_gap_eV": 3.0, "gap_type": "indirect", "valence_top_at": "zone-boundary point k = (0.5, 0, 0.5)", "conduction_bottom_at": "Γ", "least_direct_gap_eV": 3.14, "least_direct_gap_at": "Γ", "band_gap_with_spin_orbit_eV": 3.0}, "ground_state": {"method": "r²SCAN", "program": "dft", "energy_above_hull_meV_per_atom": 59, "band_gap_eV": 1.54, "magnetic_order": "none"}, "notes_on_the_results": {"notes": ["Spin–orbit coupling doesn't change the gap in r²SCAN on this structure, and so is taken not to change HSE06's.", "The remaining notes are on the crystal's structure and ground state.", "The crystal lies 59 meV per atom above another structure of this formula, a measured one (COD 1539065) in space group Fd-3m."]}, "run_times": {"this_property": ["HSE06 single point with band energies (28 atoms, 48 k-points, bands at 7 k-points): 1.7 min on 16 vCPUs (Intel Xeon).", "r²SCAN+SOC single point with band energies (28 atoms, 40 k-points, with a search for the band edges over many further k-points): 24 s on 16 vCPUs (Intel Xeon).", "Together these used 34 vCPU-minutes.", "Of these, the runs added for a study of the band edges with spin–orbit coupling (methods run: r²SCAN+SOC) used 6.4 vCPU-minutes.", "A calculation may also rest on runs that weren't added for it."]}}